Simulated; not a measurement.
{"formula": "K3Nd2SbTe6", "space_group": "C2/m", "property": "relaxed structure and formation energy", "method": {"name": "r²SCAN+rVV10", "program": "our DFT code"}, "notes": ["A learned potential took the relaxation's first steps, and DFT finished it. No distortion of lower symmetry was looked for, except any that an order of spins or orbitals brings, so the crystal may be unstable against one.", "The values with spin–orbit coupling rest on a further run, with no atom moved. All the others leave it out. In our tests on six compounds, our DFT code and VASP differed by 0.01 eV per atom on average in the coupling's effect on the formation energy.", "The hull is built from a list of measured and predicted phases of these elements, in the same method. Most of those were relaxed by a learned potential and then loosely by DFT, which in a few left the potential's cell as it was.", "A label such as K1 counts that element's sites, in the structure's order.", "The formation energy is relative to bcc K, double hcp Nd, rhombohedral Sb and trigonal Te.", "Our list of phases has no other structure of this formula, so none was compared.", "Nd is calculated as trivalent, with its 4f electrons held in the core, so their moment and levels are left out. Its PAW file is pslibrary's, regenerated with an added f projector that was set by agreement with VASP.", "Holding 4f in the core leaves false steps in formation energy from one lanthanide to the next. The energy above the hull mostly cancels these steps. A frozen 4f shell overstates the lanthanides' contraction. In our r²SCAN tests against measured cells, insulators' volumes were typically 2% too large with Pr or Nd and 1 to 2% too small with Dy to Tm, against 0.5% too large with Y, La or Lu.", "The gap in r²SCAN+rVV10 is usually too narrow, but the 4f levels that are left out, above all Pr's and Tb's, can really lie inside a wide gap, and make the real one narrower still.", "With spin–orbit coupling a gap in r²SCAN+rVV10 is usually too narrow, so it needn't be nearer the real one than the gap without.", "Its values with spin–orbit coupling are our DFT code's without it, plus the changes that VASP finds in r²SCAN, since our DFT code can't add it with our PAW files that hold 4f electrons in the core."], "structure": {"cell": {"a": 7.892, "b": 13.669, "c": 8.512, "beta": 108.03}, "sites": [["K", "2a", 0, 0, 0], ["K", "4g", 0, 0.3314, 0], ["Nd", "4h", 0, 0.1663, 0.5], ["Sb", "2d", 0, 0.5, 0.5], ["Te", "4i", 0.2472, 0, 0.7148], ["Te", "8j", 0.2337, 0.3376, 0.7143]], "relaxed_in": "r²SCAN+rVV10", "before_relaxation": {"source": "a calculated one from the Alexandria database", "space_group": "C2/m", "cell": {"a": 7.969, "b": 13.805, "c": 8.654, "beta": 107.89}, "sites": [["K", "2a", 0, 0, 0], ["K", "4g", 0, 0.3322, 0], ["Nd", "4h", 0, 0.1664, 0.5], ["Sb", "2d", 0, 0.5, 0.5], ["Te", "4i", 0.2455, 0, 0.7107], ["Te", "8j", 0.2327, 0.3374, 0.7105]]}}, "values": {"formation_energy_eV_per_atom": -1.313, "energy_above_hull_meV_per_atom": 8, "band_gap_eV": 2.02, "gap_is_direct": false, "least_direct_gap_eV": 2.12, "density_g_per_cm3": 4.92, "volume_Å3_per_atom": 36.38, "magnetic_order_without_4f_moments": "none", "formation_energy_with_spin_orbit_eV_per_atom": -1.299, "band_gap_with_spin_orbit_eV": 1.88, "least_direct_gap_with_spin_orbit_eV": 1.95, "dimensions_of_bonding": 3, "is_polar": false, "nearest_neighbours_Å": {"Sb–Te": 3.09, "Nd–Te": 3.18, "K–Te": 3.48}, "neighbours": {"K1": "6 Te (4 at 3.48 and 2 at 3.55 Å) [KTe₆ octahedron, angles 79 to 101°]", "K2": "6 Te (2 at 3.48, 2 at 3.49 and 2 at 3.54 Å) [KTe₆ octahedron, angles 79 to 100°]", "Nd": "6 Te at 3.18 Å [NdTe₆ octahedron, angles 85 to 93°]", "Sb": "6 Te (4 at 3.09 and 2 at 3.10 Å) [SbTe₆ octahedron]", "Te1": "1 Sb at 3.10 Å, 2 Nd at 3.18 Å and 3 K (2 at 3.49 and 1 at 3.55 Å)", "Te2": "1 Sb at 3.09 Å, 2 Nd at 3.18 Å and 3 K (2 at 3.48 and 1 at 3.54 Å)"}, "lowest_mixture_of_other_formulas": [{"formula": "KNdTe2", "space_group": "R-3m", "share_of_atoms": 0.667, "formation_energy_eV_per_atom": -1.675, "structure_is_from": "the Materials Project"}, {"formula": "KSbTe2", "space_group": "R-3m", "share_of_atoms": 0.333, "formation_energy_eV_per_atom": -0.611, "structure_is_by_analogy": true}], "energy_above_that_mixture_meV_per_atom": 8}, "notes_on_the_results": {"notes": ["Through its 6 Te, Nd shares edges with 3 Nd and 3 Sb. Through its 6 Te, Sb shares edges with 6 Nd. That count leaves out K.", "No moments survive from a start with parallel spins.", "The band gap is indirect, from a point near k = (0.22, 0, 0) to the zone-boundary point k = (0, 1, 0). The least direct gap lies at a point near k = (0, 0.53, 0). Here k is in the reciprocal axes of the conventional cell.", "In VASP's r²SCAN, the gap with spin–orbit coupling is 1.91 eV, against 2.05 eV without it. Its band edges weren't searched for again with spin–orbit coupling, so its gap with that may be too wide."], "on_the_method": {"known_error": "On compounds with a large volume per atom in our tests, it missed measured formation enthalpies by 0.06 eV per atom and volumes by 1.7% on average. Its competing phases and elements may have used any of our builds. Put on one zero, their energies agreed within 0.13 meV per atom in nine of ten, but about one magnetic run in fifty ended in another state."}}, "run_times": {"relaxation_and_ground_state": ["The learned potential PET-OMat, first guess at the structure, which DFT may not use (12 atoms): 7 s on 4 vCPUs (Intel Xeon).", "Our DFT code, r²SCAN+rVV10 single point (12 atoms, 3×3×3 k-mesh, spin-polarised): 43 s on 4 vCPUs (Intel Xeon).", "Our DFT code, r²SCAN+rVV10 relaxation, 2 runs (12 atoms): 17 s (3×3×3 k-mesh, 6 steps) and 19 s (100 k-points, 2 steps) on 16 vCPUs (Intel Xeon).", "Our DFT code, r²SCAN+rVV10 single point with band energies, 3 runs (12 atoms, 3×3×3 k-mesh): from 17 s (bands at 74 k-points) to 31 s (bands at 23 k-points) on 16 vCPUs (Intel Xeon), summing to 73 s."]}}